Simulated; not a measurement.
{"formula": "Ti2V3Fe", "space_group": "R-3m", "property": "phonon-limited electrical resistivity", "method": {"name": "An attempt at harmonic phonons and their coupling to each spin's electrons by linear response in PBEsol, without spin–orbit coupling", "program": "dft", "known_error": "It leaves out magnons and disorder of the spins, and in our tests it gave 0.24 to 0.79 times the measured resistivities of seven magnets that are ordered at 300 K, and Fe's current a polarisation of 21%, against 77% measured in a film (arXiv:2412.20531)."}, "notes": ["It's in PBEsol since we don't run r²SCAN's linear response on magnets.", "The remaining notes are on the crystal's structure and ground state.", "r²SCAN puts the magnetic metals Cr, Fe and Co too low in energy beside many of their compounds, so one that has been made can seem unstable, most of all where that element is among its competing phases."], "caution": "The crystal's structure or ground state is in some doubt; see the notes after the results.", "values": {"resistivity_300K_microohm_cm": null}, "structure": {"cell": {"a": 5.029, "c": 11.535}, "sites": [["Ti", "6c", 0, 0, 0.3749], ["V", "9d", 0.5, 0, 0.5], ["Fe", "3a", 0, 0, 0]], "relaxed_in": "r²SCAN", "starting_structure": "a guess, made by putting other elements into another crystal's structure, and relaxing or resizing it with learned potentials"}, "ground_state": {"method": "r²SCAN", "program": "dft", "energy_above_hull_meV_per_atom": 10, "magnetic_order": "antiferromagnetic", "kind_of_order_is_decided_in_this_method": false}, "notes_on_the_results": {"notes": ["No value is given. PBEsol loses its moments, so the response would be of another state than the ground state's. Either state may be the real one.", "The remaining notes are on the crystal's structure and ground state.", "The magnetic order is undecided, since the lowest states are too close to rank with confidence. DFT often gives a metal weak moments that the real one lacks, so this one's may not be real."]}, "run_times": {"this_property": ["PBEsol single point, 2 runs (12 atoms): 12 s (64 k-points, spin-polarised) and 24 s (675 k-points) on 4 vCPUs (Intel Xeon).", "PBEsol single point (12 atoms, 675 k-points, spin-polarised): 27 s on 16 vCPUs (Intel Xeon).", "PBEsol relaxation (12 atoms, 256 k-points, 6 steps): 24 s on 4 vCPUs (Intel Xeon).", "Together these used 11 vCPU-minutes."]}}